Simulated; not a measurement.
{"formula": "In2Ti3Se6", "space_group": "P-1", "property": "Bader charges", "method": {"name": "r²SCAN, with Bader's analysis of the density", "program": "our DFT code", "known_error": "In our tests on over 100 crystals, our DFT code's and VASP's mean charges of an element differed by 0.01 e in the median, and by about 0.3 e at most, in perchlorates, where our DFT code's match a calculation with all the electrons."}, "notes": ["A Bader charge is not an oxidation state: in a salt it's usually smaller, and in an alloy it also counts how the atoms share the space.", "Our own script averages the atoms' charges, and gives any maximum of the density on a bond between two like atoms of a non-metal or metalloid to those atoms.", "Electrons between the atoms, as in an electride, count as an atom's unless the density has a maximum there.", "The remaining notes are on the crystal's structure and ground state.", "Without a U, r²SCAN can turn an insulating sulfide or selenide with moments into a metal, as r²SCAN did GaV₄S₈ in our tests, though most such metals had no gap in HSE06 either.", "r²SCAN can give a metal moments that are too large, or that the real one lacks, and can choose the wrong order."], "caution": "The crystal's structure or ground state is in some doubt; see the notes after the results.", "structure": {"cell": {"a": 6.36, "b": 6.362, "c": 7.927, "alpha": 73.87, "beta": 82.18, "gamma": 60.26}, "sites": [["In", "2i", 0.3184, 0.834, 0.4914], ["Ti", "1a", 0, 0, 0], ["Ti", "2i", 0.3621, 0.3017, 0.9999], ["Se", "2i", 0.0019, 0.2694, 0.1881], ["Se", "2i", 0.3252, 0.0787, 0.7909], ["Se", "2i", 0.3356, 0.5933, 0.1962]], "relaxed_in": "r²SCAN", "starting_structure": "a calculated one from the Alexandria database"}, "values": {"mean_charges_e": {"In": 0.72, "Ti": 1.63, "Se": -1.06}, "mean_basin_volumes_Å3": {"In": 26.9, "Ti": 10.3, "Se": 30.0}}, "ground_state": {"method": "r²SCAN", "program": "our DFT code", "energy_above_hull_meV_per_atom": 53, "magnetic_order": "antiferromagnetic", "kind_of_order_is_decided_in_this_method": false}, "notes_on_the_results": {"notes": ["The remaining notes are on the crystal's structure and ground state.", "The crystal's relaxation began in space group C2/m with 11 atoms in the primitive cell, and didn't keep that symmetry.", "The magnetic order is undecided, since the lowest states are too close to rank with confidence.", "Against the structure on which the magnetic orders were first compared, the lowest one's relaxation shifts atoms by up to 0.12 Å."]}, "run_times": {"this_property": ["Our DFT code, r²SCAN single point with Bader charges (22 atoms, 256 k-points, spin-polarised): 9.2 min on 16 vCPUs (Intel Xeon)."]}}